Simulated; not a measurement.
{"formula": "MnTeO2", "space_group": "R-3m", "property": "altermagnetism and spin splitting", "method": {"name": "r²SCAN+U (U = 1.7 eV on Mn)", "program": "dft", "known_error": "Its classing of a given order agreed with a second analysis for all 137 antiferromagnets in our tests, so it is as sure as the calculated order and structure."}, "notes": ["These values belong to the calculated collinear order, which may well not be the real one, and another order would have others.", "The values leave out spin–orbit coupling.", "The remaining notes are on the crystal's structure and ground state.", "r²SCAN+U can choose the wrong magnetic order, or give one to a crystal that really has none."], "caution": "The crystal's structure or ground state is in some doubt; see the notes after the results.", "values": {"is_altermagnet": false, "largest_spin_moment_within_a_sphere_μB": 4.11}, "structure": {"cell": {"a": 3.25, "c": 19.064}, "sites": [["Mn", "3a", 0, 0, 0], ["Te", "3b", 0, 0, 0.5], ["O", "6c", 0, 0, 0.3904]], "relaxed_in": "r²SCAN+U (U = 1.7 eV on Mn)", "starting_structure": "a calculated one from the Alexandria database"}, "ground_state": {"method": "r²SCAN+U", "program": "dft", "energy_above_hull_meV_per_atom": 190, "magnetic_order": "antiferromagnetic", "kind_of_order_is_decided_in_this_method": false}, "notes_on_the_results": {"notes": ["In the calculated order, spins are opposed in 2/3 of the Mn–Mn pairs at 3.25 Å. The real crystal's pattern can be another.", "It isn't an altermagnet, since a translation takes one spin's atoms to the other's, which makes the two spins' bands the same at every k-point. None of the orders that were searched is one.", "The remaining notes are on the crystal's structure and ground state.", "The magnetic order is undecided, since the lowest states are too close to rank with confidence.", "In its magnetic order, a distortion strains the crystal by up to 0.7%, which is averaged out in the structure that is given.", "The crystal comes out as a metal with its U, which suits insulators: a U favours moments, and an order of charges or orbitals that would open a gap can be missed."]}}